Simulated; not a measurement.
{"material": "A free film of polar orthorhombic (Pca2₁) ZrO2 with (001) faces, 6 layers of cations thick, at its crystal's own lattice, with 1 × (NH2⁻ added on the polarisation's positive face and H⁺ added on its negative one) in the cell", "series": ["A free film of polar orthorhombic (Pca2₁) ZrO2 with (001) faces, 6 layers of cations thick, at its crystal's own lattice. What changes is what cancels the polarisation's bound charge.", "A free film of a compound in the phase polar orthorhombic (Pca2₁) with (001) faces, 6 layers of cations thick, at its crystal's own lattice, with 1 × (NH2⁻ added on the polarisation's positive face and H⁺ added on its negative one) in the cell. What changes is the compound."], "method": "Plane-wave PAW DFT in VASP 6.6.1, with static nuclei and a 600 eV cutoff, on a neutral periodic film of Zr12O24H3N with 14 Å of vacuum and a dipole correction. It was cut from the crystal's r²SCAN+rVV10 structure (indexed on a cell of 5.273, 5.062 and 5.085 Å at 90.0°, 90.0° and 90.0°), with a face of 5.062 × 5.273 Å at 90.0°. Energies are on a 2×2 k-mesh that is shifted off Γ. Levels are on a 2×2 one with Γ, which can miss a band's edge, and so are HSE06's energies, as differences from r²SCAN+rVV10's. One-shot HSE06 is HSE06's energy and levels on r²SCAN+rVV10's orbitals, without self-consistency. There is no vibrational energy, substrate or electrode. The learned potential PET-MAD, with an electrostatic term of ours, relaxed 822 arrangements of a face on 1 cut of the crystal, with the inside held, and then 21 whole films. It also relaxed 1 start made from the forms that like films take at another thickness or strain, in a smaller cell or in a like compound. With steps from PET-MAD, r²SCAN+rVV10 relaxed 3 structures, and this is the lowest that keeps the phase. The others ended +0.02 and +0.02 eV from it. No larger cell was searched, and no other phase unless this film or a like one fell into it. Every atom was free, with no symmetry. The other functionals' values are single points on that structure and on its crystal's. By our own marks, a film keeps its phase if at most a twentieth of its middle layers' bonds break, as few are new, and as vectors they lie within 0.35 Å of the crystal's on average. A bond that moves by over 1.2 Å counts as broken.", "known_errors": ["We have no measured energy for this sort of ending.", "The crystals' ionisation energies in HSE06, one-shot or self-consistent, against 9 from photoemission on oxides and GaN: 7% off on average (our mark is 10%), and 3 are too large in size; the changes between them are 71% off (mark 50%), and 24 of 27 go the right way. This missed our marks.", "A search with twice the effort, from another seed, found a lower form, by over 0.02 J/m², in 3 of 34 films with an ending or moved ions that keep their phase. The largest gain was 0.09 J/m², or 8% of their mean surface energy.", "The records give the forms so found, but a film with no such start may have missed as much.", "With hydrogen on the faces, the levels depend on which of several nearly tied arrangements is lowest. In 33 of our first 94 watered films with several forms, those within 0.1 eV of each other differed by over 0.5 eV in the vacuum's step, and by up to 1.9 eV, or 30% of an ionisation energy.", "In PBEsol, Quantum ESPRESSO's energies for each area differ from VASP's by 1.1% on average, in 82 of our bare films.", "On average over the 319 of our bare ZrO2 films that had both, one-shot HSE06 differs from self-consistent HSE06 by 0.2% in the energy for each area, +0.05 eV (+0.6%) in the ionisation energy and +0.12 eV (+2.4%) in the gap."], "doubts": ["Some of these results are doubtful; see the notes after them."], "thickness_at_the_crystal's_density_nm": 1.53, "r²SCAN+rVV10_phase": "Of the 42 bonds that its middle has as cut, it has broken 0, and it has made 0 new. As vectors they lie 0.07 Å from the crystal's. The coordination there is 6.8. So it keeps its phase.", "energies": {"about": "The film's energy over that of its crystal and the gases, for the area of its two faces, so it's their mean. The cell takes up 1 NH3, as free molecules at 0 K.", "surface_energy_J_per_m2": {"r²SCAN+rVV10": 1.58, "r²SCAN": 1.406, "PBEsol": 1.316, "LDA": 1.423, "one-shot HSE06": 1.332, "HSE06": 1.331, "spread_as_percent_of_the_main_value": 17}, "the_compound's_usual_phase": "monoclinic (P2₁/c)", "the_film's_energy_over_that_phase's_crystal_and_the_gases_meV_per_cation": {"r²SCAN+rVV10": 473.5, "r²SCAN": 440.5, "PBEsol": 417.6, "LDA": 435.4, "one-shot HSE06": 432.2, "HSE06": 432.2}, "its_own_crystal's_part_of_that_meV_per_cation": {"r²SCAN+rVV10": 34.8, "r²SCAN": 50.0, "PBEsol": 52.3, "LDA": 40.1, "one-shot HSE06": 62.4, "HSE06": 62.7}, "energy_of_the_change_from_the_bare_film_eV": {"for": "each pair of charges", "r²SCAN+rVV10": -0.474, "r²SCAN": -0.066, "PBEsol": -0.192, "LDA": -0.912, "one-shot HSE06": 0.186, "HSE06": 0.184, "methods_agree_on_the_sign": "no"}}, "r²SCAN+rVV10_stress": {"about": "The film's stress beyond its crystal's, as the mean of its two faces. It's positive where a face would shrink, and x is along the cell's first axis.", "surface_stress_N_per_m": {"xx": 1.67, "yy": -0.76, "xy": 2.22}}, "r²SCAN+rVV10_polarisation": {"the_crystal's_bound_charge_by_formal_charges": "0.91 e on each face of the cell (55 μC/cm²), positive on the bottom", "opposite_charge_of_the_moved_ions_e": 1, "cations'_mean_shift_against_the_anions_along_x_y_and_the_normal_A": {"in_the_crystal": [0.0, 0.0, -0.289], "in_the_film's_middle": [0.001, -0.002, -0.322]}, "about_that_shift": "The film's is the crystal's, plus the mean change in each middle cation's offset from the centre of the 8 anions that are its nearest in the unstrained crystal.", "that_shift_in_the_middle_along_the_crystal's_as_percent_of_it": 112}, "levels_eV": {"the_top's_vacuum_over_the_bottom's": {"r²SCAN+rVV10": 1.36, "r²SCAN": 1.35, "PBEsol": 1.31, "LDA": 1.35, "HSE06": 1.34}, "about_the_edges": "Against the vacuum beside each face. The film's own edges are its last filled and first empty levels, wherever in the film they lie. The crystal's edges are those of the bulk, placed by the mean potential at the middle layers' cations, so they leave out surface states and confinement.", "the_film's_own_edges": {"r²SCAN+rVV10": {"top": {"ionisation_energy": 6.44, "electron_affinity": 2.99}, "bottom": {"ionisation_energy": 5.1, "electron_affinity": 1.65}, "gap": 3.46}, "one-shot HSE06": {"top": {"ionisation_energy": 7.22, "electron_affinity": 2.53}, "bottom": {"ionisation_energy": 5.88, "electron_affinity": 1.19}, "gap": 4.69}, "HSE06": {"top": {"ionisation_energy": 7.19, "electron_affinity": 2.54}, "bottom": {"ionisation_energy": 5.84, "electron_affinity": 1.2}, "gap": 4.64}}, "the_crystal's_edges": {"r²SCAN+rVV10": {"top": {"ionisation_energy": 6.82, "electron_affinity": 2.44}, "bottom": {"ionisation_energy": 5.48, "electron_affinity": 1.1}, "gap": 4.38}, "one-shot HSE06": {"top": {"ionisation_energy": 7.57, "electron_affinity": 1.96}, "bottom": {"ionisation_energy": 6.23, "electron_affinity": 0.62}, "gap": 5.61}, "HSE06": {"top": {"ionisation_energy": 7.52, "electron_affinity": 2.01}, "bottom": {"ionisation_energy": 6.18, "electron_affinity": 0.67}, "gap": 5.51}}}, "r²SCAN+rVV10_structure": {"about": "Coordinations are Hoppe's effective ones, with their weighted bond lengths. An anion's charge is Bader's, with its hydrogens'. A face's anions are those down to 1.2 Å under its outer layer of cations.", "space_group_within_0.05_A": "P1", "its_cut_leaves_two_like_faces": false, "the_crystal": {"coordination": 6.8, "bond_A": 2.148, "bader_charge_e": 2.68, "anions": ["4 O on 3 cations at 2.12 Å, -1.33 e", "4 O on 4 cations at 2.19 Å, -1.35 e"]}, "layers_of_cations_from_the_top": {"coordination": [5.7, 6.6, 6.8, 6.7, 6.8, 5.4], "bond_A": [2.11, 2.148, 2.15, 2.149, 2.154, 2.094], "bader_charge_e": [2.63, 2.68, 2.68, 2.68, 2.68, 2.62]}, "spacings_between_them_A": [2.509, 2.552, 2.525, 2.521, 2.424], "their_changes_from_the_crystal's_percent": [-1.3, 0.4, -0.7, -0.8, -4.7], "each_face's_anions_and_any_foreign_ones_inside": {"top": ["1 O on 2 cations at 2.01 Å, -1.24 e", "2 O on 3 cations at 2.18 Å, -1.35 e", "1 OH on 2 cations at 2.19 Å, -0.68 e"], "bottom": ["1 NH2 on 2 cations at 2.36 Å, -0.66 e", "2 O on 2 cations at 1.99 Å, -1.29 e", "2 O on 4 cations at 2.20 Å, -1.36 e"]}, "cell_A": [[5.062, 0.0, 0.0], [0.0, 5.273, 0.0], [0.0, 0.0, 30.8]], "fractional_positions": {"H": "0.5616 0.4038 0.7721; 0.2977 0.3770 0.2429; 0.5361 0.1833 0.2279", "O": "0.4779 0.2865 0.7524; 0.5102 0.7767 0.7472; 0.9253 0.3715 0.6909; 0.0555 0.8676 0.6898; 0.4506 0.2363 0.6690; 0.5310 0.7407 0.6658; 0.9200 0.1299 0.6060; 0.0722 0.6307 0.6060; 0.4572 0.2677 0.5869; 0.5364 0.7674 0.5855; 0.0752 0.8749 0.5245; 0.9221 0.3736 0.5242; 0.4568 0.2367 0.5041; 0.5401 0.7373 0.5030; 0.0835 0.6221 0.4446; 0.9162 0.1234 0.4427; 0.4546 0.2617 0.4222; 0.5417 0.7633 0.4196; 0.8956 0.3978 0.3662; 0.0819 0.8825 0.3661; 0.4291 0.2491 0.3408; 0.5262 0.7446 0.3338; 0.8737 0.1064 0.2972; 0.0623 0.6370 0.2808", "Zr": "0.6990 0.0180 0.7097; 0.2872 0.5428 0.7081; 0.7408 0.4656 0.6284; 0.2600 0.9717 0.6265; 0.7283 0.0321 0.5446; 0.2688 0.5332 0.5445; 0.7329 0.4665 0.4626; 0.2633 0.9693 0.4626; 0.2635 0.5338 0.3822; 0.7220 0.0381 0.3793; 0.2292 0.9718 0.3022; 0.7396 0.4567 0.3020", "N": "0.4414 0.2580 0.2541"}}, "notes_on_the_results": {"doubts": ["The bare film leaves this phase, so the energy of the change from it includes that, and is only rough. "]}, "run_times": ["a crystal's r²SCAN+rVV10 relaxation in VASP, with steps from PET-MAD, 2 runs (12 atoms): 274 to 1,361 s each on 16 vCPUs (AMD EPYC).", "a search of the faces with the learned potential PET-MAD, 5 runs (36 to 40 atoms): 181 to 636 s each on 16 vCPUs (AMD EPYC, Intel Xeon).", "a film's r²SCAN+rVV10 relaxation in VASP, with steps from PET-MAD, 15 runs (36 to 40 atoms): 654 to 2,523 s each on 16 vCPUs (AMD EPYC, Intel Xeon).", "relaxations with the learned potential PET-MAD, 3 runs (36 to 40 atoms): 28 to 82 s each on 8 vCPUs (AMD EPYC, Intel Xeon).", "a film's single points in VASP, in r²SCAN+rVV10, r²SCAN, PBEsol and the LDA, with Bader's charges by critic2, 2 runs (36 to 40 atoms): 558 to 646 s each on 16 vCPUs (AMD EPYC, Intel Xeon).", "a film's one-shot HSE06 single point in VASP, after one in r²SCAN+rVV10, 2 runs (36 to 40 atoms): 393 to 436 s each on 16 vCPUs (AMD EPYC, Intel Xeon).", "a film's HSE06 single point in VASP, after one in r²SCAN+rVV10, 2 runs (36 to 40 atoms): 1,813 to 2,103 s each on 32 vCPUs (AMD EPYC).", "a crystal's single points in VASP, in r²SCAN+rVV10, r²SCAN, PBEsol and the LDA, with Bader's charges by critic2 (12 atoms): 222 s on 8 vCPUs (AMD EPYC).", "a crystal's one-shot HSE06 single point in VASP, after one in r²SCAN+rVV10, 3 runs (12 atoms): 152 to 197 s each on 8 vCPUs (AMD EPYC).", "a crystal's HSE06 single point in VASP, after one in r²SCAN+rVV10 (12 atoms): 718 s on 16 vCPUs (AMD EPYC).", "a crystal's single points in VASP, in r²SCAN+rVV10, r²SCAN, PBEsol and the LDA, with Bader's charges by critic2, 2 runs (12 atoms): 179 to 240 s each on 16 vCPUs (AMD EPYC).", "a crystal's HSE06 single point in VASP, after one in r²SCAN+rVV10, 2 runs (12 atoms): 1,148 to 1,197 s each on 32 vCPUs (AMD EPYC).", "a molecule's r²SCAN+rVV10 relaxation in VASP, and its single points in the other functionals (4 atoms): 344 s on 16 vCPUs (Intel Xeon)."]}